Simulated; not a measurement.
{"formula": "Nb4CoP", "space_group": "P4/mcc", "property": "Bader charges", "method": {"name": "r²SCAN, with Bader's analysis of the density", "program": "our DFT code", "known_error": "In our tests on over 100 crystals, our DFT code's and VASP's mean charges of an element differed by 0.01 e in the median, and by about 0.3 e at most, in perchlorates, where our DFT code's match a calculation with all the electrons."}, "notes": ["A Bader charge is not an oxidation state: in a salt it's usually smaller, and in an alloy it also counts how the atoms share the space.", "Our own script averages the atoms' charges, and gives any maximum of the density on a bond between two like atoms of a non-metal or metalloid to those atoms.", "Electrons between the atoms, as in an electride, count as an atom's unless the density has a maximum there.", "The remaining notes are on the crystal's structure and ground state.", "r²SCAN puts the magnetic metals Cr, Fe and Co too low in energy beside many of their compounds, so one that has been made can seem unstable, most of all where that element is among its competing phases."], "structure": {"cell": {"a": 6.122, "c": 4.998}, "sites": [["Nb", "8m", 0.1576, 0.3339, 0], ["Co", "2a", 0, 0, 0.25], ["P", "2c", 0.5, 0.5, 0.25]], "relaxed_in": "r²SCAN", "starting_structure": "a measured one from the Crystallography Open Database"}, "values": {"mean_charges_e": {"Nb": 0.66, "Co": -1.27, "P": -1.38}, "mean_basin_volumes_Å3": {"Nb": 15.7, "Co": 14.3, "P": 16.4}}, "ground_state": {"method": "r²SCAN", "program": "our DFT code", "energy_above_hull_meV_per_atom": 74, "magnetic_order": "none"}, "run_times": {"this_property": ["Our DFT code, r²SCAN single point with Bader charges (12 atoms, 448 k-points): 36 s on 4 vCPUs (AMD EPYC)."]}}